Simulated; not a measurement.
{"material": "Pm-3m PaIr₃(110) on Pm-3m NiAl(110)", "family": "joints between two conductors", "design": {"substrate": "NiAl", "film": "PaIr3", "fit": 1}, "method": "One abrupt interface between two stoichiometric slabs in vacuum, at 0 K, with the film strained to the substrate. Indices are on the axes of each space group's standard setting. Each crystal was relaxed beforehand in r²SCAN+rVV10 in VASP. The learned potential PET-MAD ranked its faces and endings, and with D3 chose the arrangement, and but for magnetic metals and some other magnets set the film's thinning and inner displacements and each slab's far face, which DFT holds as they are. r²SCAN+rVV10 in our DFT code (PAW, 480 eV, dipole correction) relaxed up to 6 Å on each side of the interface, and the same atoms of each slab alone, for up to three pairs of endings. The values are those of the pair with the highest work of separation less the cost of its two cuts, which is the potential's less what the bare slabs gain in DFT.", "check_against_measurements": {"summary": "The works were compared with published values for 30 pairs. The 6 pairs of solid elements, whose values rest on estimated surface energies, were 0.27 J/m² off (root mean square), but the 24 of a metal on a carbide, nitride or boride, mostly measured as liquid drops and then raised by 28% (the median by which the solid metals' calculated surface energies exceed their liquids' measured surface tensions), were 1.3 J/m² too high on average, and their differences hardly beat predicting none (1.15 against 1.26 J/m²). The work functions of 41 faces, nearly all of elements, were 0.31 eV off, and 0.11 eV too low on average. Works between other compounds, and the distance, are unchecked. About a fifth of the library was added after this comparison: most of its magnets, ordered alloys and semimetals, every crystal of over 24 atoms, and those with Pr, Nd or a noble gas.", "properties": {"work of separation": {"bar": "missed, with an error in a change of 1.18 J/m², against a bar of 0.45 and 1.44 for predicting no change", "least_change_taken_as_resolved": "1.45 J/m²"}, "contact potential": {"bar": "missed, with an error in a change of 0.41 eV, against a bar of 0.30 and 0.82 for predicting no change", "least_change_taken_as_resolved": "0.45 eV"}}}, "warnings": ["Nothing tests how far the two crystals would react in time, or whether this interface could be grown. Other faces, endings or oxygen contents can give very different values."], "substrate": {"formula": "NiAl", "space_group": "Pm-3m", "lattice_lengths_A": [2.857, 2.857, 2.857], "face": "(110)", "cells_in_the_ending": 1, "outer_planes_before_relaxing": "NiAl, NiAl at 2.0 Å", "on_the_relaxed_bare_face": "each element's outermost atom lies at a depth of 0.0 Å for Al and 0.2 Å for Ni", "bare_work_function_eV": 4.88}, "film": {"formula": "PaIr3", "space_group": "Pm-3m", "lattice_lengths_A": [4.049, 4.049, 4.049], "face": "(110)", "cells_in_the_ending": 1, "outer_planes_before_relaxing": "Ir₂, PaIr at 1.4 Å, Ir₂ at 2.9 Å", "on_the_relaxed_bare_face": "each element's outermost atom lies at a depth of 0.0 Å for Ir and 1.1 Å for Pa", "note": "The lattice lengths are the unstrained crystal's, and the bare levels the strained film's.", "bare_work_function_eV": 4.52}, "fit": "1 cell of PaIr₃(110) on 2 of NiAl(110), with [001] along [1-10], in 23.1 Å² and 44 atoms; the film is strained by −0.2% and −0.2% in the plane and +0.4% along its normal", "values": {"work_of_separation_J_per_m2": 4.59, "shortest_distance_across_A": 2.55, "contact_potential_eV": -0.36}, "standard_errors": {}, "definitions": {"work_of_separation_J_per_m2": "The energy to part the interface into two relaxed slabs, with the film still strained.", "shortest_distance_across_A": "The shortest distance between an atom of the substrate and one of the film.", "contact_potential_eV": "The film's work function less the substrate's, on the bare faces that join."}, "search": ["the learned potential PET-MAD, with D3's dispersion, relaxed 30 placings of 3 pairs of endings, and has a work of separation of 4.88 J/m² for this one", "NiAl ends, before relaxing and in one cell of its face, in NiAl, NiAl at 2.0 Å", "PaIr₃ ends, before relaxing and in one cell of its face, in Ir₂, PaIr at 1.4 Å, Ir₂ at 2.9 Å"], "other_endings": ["in the same DFT with PaIr₃ ending in Ir, PaIr at 1.4 Å, Ir₂ at 2.9 Å (the cut goes through a plane of Ir₂, and leaves it partly filled, with Ir), which ranks 1.08 J/m² behind: contact potential −0.80 eV and work of separation 3.55 J/m², with a bare work function of 4.08 eV for PaIr₃ and Ir–Al nearest across (its joined cell's furthest atom, of Ir, moved 0.44 Å)", "in the same DFT with PaIr₃ ending in PaIr, Ir₂ at 1.4 Å, PaIr at 2.9 Å, which ranks 1.39 J/m² behind: contact potential −1.89 eV and work of separation 3.19 J/m², with a bare work function of 2.99 eV for PaIr₃ and Ir–Al nearest across (its joined cell's furthest atom, of Al, moved 0.68 Å)"], "bonding": "shortest distance across 2.55 Å (Ir–Ni, the film's atom first); contacts within 1.17 times their covalent radii and 0.7 Å of both atoms' shortest: Ir–Ni 17.3 per nm² at 2.55–2.57 Å, Ir–Al 17.3 per nm² at 2.68 Å, Pa–Al 8.7 per nm² at 3.33 Å", "structure": {"cell_A": [[0.0, 4.041, 0.0], [-5.714, 0.0, 0.0], [0.0, 0.0, 38.4]], "symbols": "Ni Al Ni Al Ni Al Ni Al Ni Al Ni Al Ni Al Ni Al Ni Al Ni Al Ni Al Ni Al Pa Ir Ir Ir Pa Ir Ir Ir Pa Ir Ir Ir Pa Ir Ir Ir Pa Ir Ir Ir", "substrate_atoms": 24, "positions_from_the_learned_potential_A": [[-2.86, 2.02, 6.87], [-1.43, 0.0, 6.74], [-2.86, 4.04, 8.85], [-1.43, 2.02, 8.8], [-2.86, 2.02, 10.82], [-1.43, 4.04, 10.83], [-2.86, 0.0, 12.82], [-1.43, 2.02, 12.85], [-2.86, 2.02, 14.91], [-1.45, 0.0, 14.8], [-2.86, 0.01, 16.75], [-1.41, 2.03, 17.05], [-5.71, 2.02, 6.87], [-4.29, 0.0, 6.74], [-0.0, 4.04, 8.85], [-4.29, 2.02, 8.8], [-5.71, 2.02, 10.82], [-4.29, 4.04, 10.83], [-5.71, 0.0, 12.83], [-4.28, 2.02, 12.85], [-5.71, 2.02, 14.88], [-4.26, 0.0, 14.8], [-0.0, 0.01, 16.64], [-4.31, 2.03, 17.05], [-2.86, 2.03, 31.66], [-0.01, 2.03, 31.59], [-1.48, 0.01, 30.38], [-4.24, 0.01, 30.38], [-0.0, 2.03, 28.85], [-2.86, 2.03, 28.84], [-4.28, 0.01, 27.38], [-1.43, 0.01, 27.38], [-2.86, 2.03, 25.93], [-5.71, 2.03, 25.93], [-1.43, 0.01, 24.5], [-4.29, 0.01, 24.5], [-0.0, 2.02, 23.02], [-2.86, 2.03, 23.04], [-4.27, 0.0, 21.62], [-1.45, 0.01, 21.62], [-2.86, 2.02, 20.08], [-0.01, 2.03, 20.17], [-1.34, 0.01, 18.82], [-4.38, 0.01, 18.81]], "relaxed_positions_A": [[-2.86, 2.02, 6.87], [-1.43, 0.0, 6.74], [-2.86, 4.04, 8.85], [-1.43, 2.02, 8.8], [-2.86, 2.02, 10.82], [-1.43, 4.04, 10.83], [-2.86, 0.0, 12.82], [-1.44, 2.02, 12.87], [-2.86, 2.02, 14.96], [-1.46, 0.0, 14.83], [-2.86, 0.0, 16.8], [-1.41, 2.02, 17.1], [-5.71, 2.02, 6.87], [-4.29, 0.0, 6.74], [-0.0, 4.04, 8.85], [-4.29, 2.02, 8.8], [-5.71, 2.02, 10.82], [-4.29, 4.04, 10.83], [-5.72, 0.0, 12.85], [-4.28, 2.02, 12.87], [-5.72, 2.02, 14.93], [-4.26, 0.0, 14.83], [-0.0, 0.0, 16.68], [-4.3, 2.02, 17.1], [-2.86, 2.02, 31.66], [-0.01, 2.02, 31.58], [-1.48, 0.0, 30.37], [-4.24, 0.0, 30.37], [-0.0, 2.02, 28.85], [-2.86, 2.02, 28.83], [-4.29, 0.0, 27.38], [-1.43, 0.0, 27.38], [-2.86, 2.03, 25.93], [-5.71, 2.02, 25.93], [-1.43, 0.01, 24.49], [-4.29, 0.0, 24.49], [-0.0, 2.03, 23.05], [-2.86, 2.03, 23.06], [-4.26, 0.01, 21.64], [-1.46, 0.01, 21.64], [-2.86, 2.03, 20.1], [-0.0, 2.03, 20.28], [-1.32, 0.0, 18.86], [-4.4, 0.0, 18.86]], "largest_force_eV_per_A": 0.025}, "run_times": ["structure search with the learned potential PET-MAD and D3 (44 atoms): 102 s on 16 vCPUs (AMD EPYC).", "r²SCAN+rVV10 relaxation of a slab in our DFT code, 6 runs (20 to 44 atoms): 75 to 235 s each on 16 vCPUs (AMD EPYC).", "r²SCAN+rVV10 single point of a slab in our DFT code, 6 runs (20 to 44 atoms): 55 to 317 s each on 16 vCPUs (AMD EPYC, Intel Xeon).", "r²SCAN+rVV10 relaxation of a slab in our DFT code (24 atoms): 105 s on 16 vCPUs (AMD EPYC).", "r²SCAN+rVV10 single point of a slab in our DFT code (24 atoms): 15 s on 16 vCPUs (AMD EPYC)."]}